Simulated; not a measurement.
{"formula": "LaRuIrB2", "space_group": "I-4m2", "property": "Mössbauer parameters", "of": {"nucleus": "99Ru"}, "method": {"name": "r²SCAN", "program": "dft", "known_error": "In our tests its isomer shifts missed 11 measured ones by 0.06 mm/s on average, of a range of 1.9."}, "notes": ["The parameters are for atoms at rest. Velocities are for the γ ray of 89.4 keV. The coupling is eQVzz, for the excited level's tabulated quadrupole moment Q of +231 mb (Stone, IAEA, INDC(NDS)-0833, 2021).", "The isomer shift is against Ru metal, from the density at the nucleus by a straight line that is fitted to the measured shifts of 11 sites. Four of those are complex ions, which we calculated in salts of our own choice. We haven't compared this nucleus's calculated couplings with measured ones.", "Spin–orbit coupling is left out, which can move the gradients at and beside Ir. In our tests it moved some heavy elements' by next to nothing, and Bi's in Bi₂Se₃ by over half."], "values": {"sites": {"Ru": {"isomer_shift_mm_per_s": -0.17, "quadrupole_coupling_mm_per_s": 1.02, "Vzz_1e21_V_per_m2": 13.2, "asymmetry": 0, "Vzz_axis": "along c"}}}, "structure": {"cell": {"a": 3.949, "c": 10.14}, "sites": [["La", "2a", 0, 0, 0], ["Ru", "2c", 0, 0.5, 0.25], ["Ir", "2d", 0, 0.5, 0.75], ["B", "4e", 0, 0, 0.3264]], "relaxed_in": "r²SCAN", "starting_structure": "a calculated one from the Alexandria database"}, "ground_state": {"method": "r²SCAN", "program": "dft", "energy_above_hull_meV_per_atom": 36, "magnetic_order": "none"}, "notes_on_the_results": {"notes": ["By Löwdin's projections, Ru's d orbitals hold 7.28 electrons, and dxy + dx²−y² − (dxz + dyz)/2 − dz² is −0.29, with z along the axis of Vzz. These counts move charge from anions to cations, so they compare only between sites with like neighbours, and to about 0.03 electron. A positive imbalance makes Vzz more positive, but uneven p orbitals, which aren't counted, often outweigh it."]}, "run_times": {"this_property": ["r²SCAN single point with electric field gradients, 2 runs (5 atoms): 24 s (2,304 k-points) and 43 s (5,400 k-points) on 4 vCPUs.", "r²SCAN single point (5 atoms, 1,125 k-points): 15 s on 4 vCPUs (AMD EPYC).", "Together these used 5.5 vCPU-minutes."]}}